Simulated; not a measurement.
{"formula": "MgPaSbO6", "space_group": "P-31c", "property": "band gap", "method": {"name": "HSE06, without phonons or spin–orbit coupling, but for the values that name the coupling", "program": "dft", "known_error": "In our three tests on gaps that end in an empty f level, HSE06 without spin–orbit coupling lay 0 to 1.1 eV above the measured optical gap."}, "notes": ["HSE06's band edges were sought on its k-mesh, at points where the ground state's bands lie at or near their edges, and where its own levels pointed to a narrower gap. So a place that symmetry doesn't fix is usually taken from those bands, and is only rough.", "The change that spin–orbit coupling makes to the gap is from HSE06 made self-consistent with it.", "Coordinates of k are in the reciprocal axes of the conventional cell.", "The remaining notes are on the crystal's structure and ground state.", "Few compounds of Pa have been made, so a missing competing phase is likelier than usual."], "structure": {"cell": {"a": 5.189, "c": 9.574}, "sites": [["Mg", "2c", "1/3", "2/3", 0.25], ["Pa", "2b", 0, 0, 0], ["Sb", "2d", "2/3", "1/3", 0.25], ["O", "12i", 0.0142, 0.351, 0.6343]], "relaxed_in": "r²SCAN", "starting_structure": "a calculated one from the Alexandria database"}, "values": {"band_gap_eV": 4.6, "gap_type": "indirect", "valence_top_at": "near k = (0.25, 0, 0)", "conduction_bottom_at": "Γ", "least_direct_gap_eV": 4.73, "least_direct_gap_at": "near k = (0.21, 0, 0)", "band_gap_with_spin_orbit_eV": 4.55, "least_direct_gap_with_spin_orbit_eV": 4.64}, "ground_state": {"method": "r²SCAN", "program": "dft", "energy_above_hull_meV_per_atom": 17, "band_gap_eV": 3.25, "band_gap_with_spin_orbit_eV": 3.11, "magnetic_order": "none"}, "run_times": {"this_property": ["HSE06 single point with band energies, 2 runs (18 atoms, 32 k-points): 39 s (bands at 1 k-point) and 41 s (bands at 2 k-points) on 16 vCPUs (AMD EPYC).", "HSE06+SOC single point with band energies (18 atoms, 32 k-points, bands at 1 k-point): 3.0 min on 32 vCPUs (AMD EPYC).", "Together these used 2.0 vCPU-hours."]}}